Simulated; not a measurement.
{"subject": "A step of wet etching: the Si–N bond of Si(NH₂)₂–NH in the ring Si(NH₂)₂NH(SiH₂NH)₃, attacked in water by water, helped by H₃PO₄, with 3 further water molecules", "context": "The cluster is a free molecule that stands for one site of silicon nitride, with no lattice to hold it. The etchant is met in hot phosphoric acid. Clusters and etchants are crossed systematically, so this needn't be a workable etch, and one step's rate isn't a film's etch rate.", "cluster_smiles": "N[Si:1]1(N)N[SiH2]N[SiH2]N[SiH2][NH:2]1", "etchant_smiles": "[OH2:3].OP(O)(O)=O", "numbered_atoms": "1 is the centre, 2 leaves it, and 3 or an atom like it attacks. Protons on N, O, S and halogens are free to move, so the names are of the starting forms.", "total_charge": 0, "method": {"search": "A learned potential (OrbMol-v2), with a correction for the solvent that we fitted to DFT, searched at random for the complexes, intermediates and saddles, with protons passing directly or by way of the other molecules. It kept only paths on which the named etchant breaks the named bond, though a water may bind the centre too, and which leave the cluster's other bonds whole. So an attack by another of the molecules, on another bond or on a capping group may be faster. Most of that search ran on a quicker network that we taught to copy the potential, which then refined the lowest. All structures are closed shells, so no path by way of radicals, or of the solid's own electrons and holes, was searched.", "structures_and_vibrations": "B3LYP-D4 in PySCF, in a C-PCM continuum of water with SMD's radii (but at least 2 Å for metals), then converged the lowest candidates, followed each saddle downhill to both its ends by relaxations in short steps, and gave the vibrations, by differences of its forces. Its basis is def2-SVP on H to F, and def2-TZVP on heavier atoms without the main groups' f functions, with diffuse functions on N, chalcogens and halogens. Every structure, vibration and energy here is from DFT or beyond. ", "energies": "Final energies are single points by PySCF, in the def2-TZVPD basis with density fitting, in SMD's continuum of water at 25 °C, with SMD18's radii for Br and I and at least 2 Å for each metal. Elements past Kr have def2's scalar-relativistic core potentials, and there is no other relativity, no spin–orbit coupling and no counterpoise correction. The second continuum is C-PCM, with 1.2 times the van der Waals radii (1.32 Å for H, and at least 2.4 Å for metals) and no surface tensions. The values in a vacuum are on the same structures. There most ions with two or more negative charges don't bind their last electrons, which only the basis holds in. CCSD(T) is a composite estimate of its basis limit in a vacuum, with ωB97M-V's solvation energy added: Hartree–Fock in quadruple zeta, MP2's correlation extrapolated from triple and quadruple zeta (both by PySCF), and Psi4's DLPNO-CCSD(T) less its local MP2 in triple zeta, with its normal cut-offs, but for a tight one on pairs and looser ones on triples. The bases are jun-cc-pV(n+d)Z for H, B to F and Al to Cl, cc-pwCVnZ for the d block, and aug-cc-pwCVnZ less its highest diffuse shell for the heavier p block, with core potentials from Cu on. The d block's outer cores and the heavier p block's d shells are correlated, and other cores are frozen. On 14 small reactions of ours, the local approximation was 0.014 eV (0.6% of their mean size) from canonical CCSD(T) on average, and at most 0.04 eV (3%), and bound every complex a little too weakly.", "charges_and_bond_orders": "Charges, Wiberg's bond orders (both in intrinsic atomic orbitals) and frontier levels are ωB97M-V's in SMD. Atoms are numbered by their lines in that point's own structure, and angles are in degrees.", "free_energies": "A free energy adds to each method's energy the zero-point and thermal terms of a rigid rotor and harmonic oscillator, with Grimme's free-rotor entropy for soft modes, at 1 mol/L. Each state is the lowest arrangement that was found for it, with no symmetry number or entropy of conformers, so values are for one bond. Changes of conformer and of hydrogen bonds, the moves of protons away from an intermediate's centre or within the reactants' and products' complexes, and a metal's uptake of water are all taken to be fast.", "barriers_and_rates": "The barrier is the largest rise in free energy along the path, from the separate reactants, their complex, or any intermediate that is reached before that rise's top. B3LYP-D4, with estimated thermal terms, judges which minima off the path are so reached. But where such a minimum seemed deep enough to raise the barrier, and its way in lay within about 30 kJ/mol of that top, ωB97M-V at 25 °C settles it for all methods. Every method's barrier is along the path that is lowest by ωB97M-V, which needn't be its own lowest. Rates are Eyring's, with no tunnelling or recrossing. The continuum is that of pure water at 25 °C at every temperature, which is a rough stand-in for a hot or concentrated bath, and its own entropy is counted in the energy. Bringing molecules together costs a gas's entropy here, so a barrier from the separate reactants probably grows too fast with temperature, by roughly 15 kJ/mol in 100 K, and these rates give no reliable activation energy."}, "known_errors": "These calculations missed their check against measurements, in every method. On 31 measured rates of molecules in water, ωB97M-V's barriers are 13 kJ/mol (17%) off on average, which is over a hundredfold in rate. It orders 49 of 53 clearly different pairs of molecules' rates rightly, but its differences are about as far off as the measured ones are large. Against 19 etch rates of Si, Ge and their compounds, each taken as one site's barrier, it's 27 kJ/mol (30%) off, and orders only 16 of 21 clear pairs rightly, so it doesn't predict selectivities. Its 22 activation energies are 30 kJ/mol (51%) too low on average. No molecule tested an oxidation, fluoride's attack on Si, or any bond of Si or Ge but Si–O, and nothing tested HfO₂, ZrO₂, a low-k film or any III–V compound but AlN. For Si–N bonds, ωB97M-V's barriers are 38 kJ/mol (40%) too low on average against six etch rates of silicon nitride, and they wrongly make it faster than silica in dilute HF. Water's own path also runs in such a bath, so a barrier above water's doesn't mean that this etchant slows the step. In our own tests, three new searches in place of the one, with an earlier and less thorough way of following them up, moved 102 barriers by 4 kJ/mol (6%) on average, 13 of them by over 10, and by at most 26. Converging and vibrating the structures again in a triple-zeta basis on every atom moved 21 smaller cases' barriers by 1.2 kJ/mol (1.4%) on average, and by at most 4. The forces leave out the grid's response. Adding it, on a finer grid, moved 34 structures' free energies by 0.3 kJ/mol on average (0.4% of a typical barrier), and by at most 3.", "separate_reactants": {"about": "The zero of every level is the cluster alone at 1 mol/L, and the etchant together with its waters at 1 mol/L, each in the continuum.", "cluster": {"centre": "Si2", "centre's_charge": 1.73, "centre's_neighbours": [{"atoms": "Si2–N10", "group": "NH(Si), which leaves", "length_ang": 1.729, "bond_order": 0.75, "charge": -1.2, "hydrogen_bonds_accepted": 0}, {"atoms": "Si2–N1", "group": "NH₂", "length_ang": 1.718, "bond_order": 0.79, "charge": -1.05, "hydrogen_bonds_accepted": 0, "angle_from_the_leaving_atom": 104}, {"atoms": "Si2–N3", "group": "NH₂", "length_ang": 1.721, "bond_order": 0.82, "charge": -1.05, "hydrogen_bonds_accepted": 0, "angle_from_the_leaving_atom": 105}, {"atoms": "Si2–N4", "group": "NH(Si)", "length_ang": 1.73, "bond_order": 0.75, "charge": -1.19, "hydrogen_bonds_accepted": 0, "angle_from_the_leaving_atom": 118}], "highest_filled_eV": -9.228, "lowest_empty_eV": 0.846, "imaginary_modes_counted_as_real_per_cm": ["16i"]}, "etchant_with_its_waters": {"molecules": "H₃PO₄ + 4 H₂O", "highest_filled_eV": -11.133}}, "mechanism": "associative: the centre takes a new group, and the bond breaks afterwards", "lowest_path_found": [{"point": "the reactants' complex", "molecules": "Si₄H₁₅N₆⁺ + H₂PO₄⁻ + 4 H₂O", "free_energy_at_25_C_kJ_per_mol": {"ωB97M-V": -7.8, "PBE0-D3(BJ)": -19.1, "r²SCAN-D4": -12.2, "LC-ωPBE-D3(BJ)": -18.3, "ωB97M-V in C-PCM": 4.9}, "energy_without_thermal_terms_by_ωB97M-V_kJ_per_mol": -75.7, "centre": "Si2", "centre's_charge": 1.77, "centre's_neighbours": [{"atoms": "Si2–N10", "group": "NH(Si), which leaves", "length_ang": 1.697, "bond_order": 0.84, "charge": -1.19, "hydrogen_bonds_accepted": 0}, {"atoms": "Si2–N1", "group": "NH₂", "length_ang": 1.724, "bond_order": 0.8, "charge": -0.99, "hydrogen_bonds_accepted": 1, "angle_from_the_leaving_atom": 115}, {"atoms": "Si2–N3", "group": "NH₃", "length_ang": 1.822, "bond_order": 0.57, "charge": -0.8, "hydrogen_bonds_accepted": 0, "angle_from_the_leaving_atom": 108}, {"atoms": "Si2–N4", "group": "NH(Si)", "length_ang": 1.699, "bond_order": 0.82, "charge": -1.18, "hydrogen_bonds_accepted": 0, "angle_from_the_leaving_atom": 113}]}, {"point": "saddle 1", "what": "Between the two ends of its descents, Si2–O12 forms.", "unstable_mode_per_cm": "48i", "that_mode_mostly_changes": ["Si2–O12"], "free_energy_at_25_C_kJ_per_mol": {"ωB97M-V": 21.8, "PBE0-D3(BJ)": 16.2, "r²SCAN-D4": 19.0, "LC-ωPBE-D3(BJ)": 12.8, "ωB97M-V in C-PCM": 41.2}, "energy_without_thermal_terms_by_ωB97M-V_kJ_per_mol": -55.0, "centre": "Si2", "centre's_charge": 1.75, "centre's_neighbours": [{"atoms": "Si2–N10", "group": "NH(Si), which leaves", "length_ang": 1.698, "bond_order": 0.83, "charge": -1.17, "hydrogen_bonds_accepted": 0}, {"atoms": "Si2–N1", "group": "NH₂", "length_ang": 1.715, "bond_order": 0.82, "charge": -1.0, "hydrogen_bonds_accepted": 1, "angle_from_the_leaving_atom": 110}, {"atoms": "Si2–N3", "group": "NH₃", "length_ang": 1.853, "bond_order": 0.56, "charge": -0.79, "hydrogen_bonds_accepted": 0, "angle_from_the_leaving_atom": 109}, {"atoms": "Si2–N4", "group": "NH(Si)", "length_ang": 1.707, "bond_order": 0.82, "charge": -1.19, "hydrogen_bonds_accepted": 0, "angle_from_the_leaving_atom": 112}, {"atoms": "Si2–O12", "group": "O(P)", "length_ang": 3.027, "bond_order": 0.04, "charge": -1.04, "hydrogen_bonds_accepted": 1, "angle_from_the_leaving_atom": 84}]}, {"point": "intermediate 1", "what": "an adduct", "molecules": "Si₄H₁₇PN₆O₄ + 4 H₂O", "free_energy_at_25_C_kJ_per_mol": {"ωB97M-V": -30.1, "PBE0-D3(BJ)": -37.3, "r²SCAN-D4": -35.1, "LC-ωPBE-D3(BJ)": -42.6, "ωB97M-V in C-PCM": -21.0}, "energy_without_thermal_terms_by_ωB97M-V_kJ_per_mol": -109.7, "centre": "Si2", "centre's_charge": 1.71, "centre's_neighbours": [{"atoms": "Si2–N10", "group": "NH(Si), which leaves", "length_ang": 1.796, "bond_order": 0.64, "charge": -1.15, "hydrogen_bonds_accepted": 1}, {"atoms": "Si2–N1", "group": "NH₂", "length_ang": 1.711, "bond_order": 0.85, "charge": -1.03, "hydrogen_bonds_accepted": 0, "angle_from_the_leaving_atom": 117}, {"atoms": "Si2–N3", "group": "NH₃", "length_ang": 2.028, "bond_order": 0.41, "charge": -0.76, "hydrogen_bonds_accepted": 0, "angle_from_the_leaving_atom": 90}, {"atoms": "Si2–N4", "group": "NH(Si)", "length_ang": 1.732, "bond_order": 0.76, "charge": -1.18, "hydrogen_bonds_accepted": 0, "angle_from_the_leaving_atom": 114}, {"atoms": "Si2–O16", "group": "O(P)", "length_ang": 1.811, "bond_order": 0.47, "charge": -0.97, "hydrogen_bonds_accepted": 0, "angle_from_the_leaving_atom": 94}]}, {"point": "saddle 2", "what": "Between the two ends of its descents, H40 moves from O18 to N1 and H41 moves from O12 to O18.", "unstable_mode_per_cm": "633i", "that_mode_mostly_changes": ["O12–H41", "O18–H41", "N1–H40"], "free_energy_at_25_C_kJ_per_mol": {"ωB97M-V": -16.2, "PBE0-D3(BJ)": -27.8, "r²SCAN-D4": -29.9, "LC-ωPBE-D3(BJ)": -28.7, "ωB97M-V in C-PCM": -5.0}, "energy_without_thermal_terms_by_ωB97M-V_kJ_per_mol": -89.1, "centre": "Si2", "centre's_charge": 1.72, "centre's_neighbours": [{"atoms": "Si2–N10", "group": "NH(Si), which leaves", "length_ang": 1.748, "bond_order": 0.73, "charge": -1.19, "hydrogen_bonds_accepted": 0}, {"atoms": "Si2–N1", "group": "NH₂", "length_ang": 1.774, "bond_order": 0.71, "charge": -0.95, "hydrogen_bonds_accepted": 1, "angle_from_the_leaving_atom": 115}, {"atoms": "Si2–N3", "group": "NH₃", "length_ang": 2.052, "bond_order": 0.39, "charge": -0.76, "hydrogen_bonds_accepted": 0, "angle_from_the_leaving_atom": 88}, {"atoms": "Si2–N4", "group": "NH(Si)", "length_ang": 1.729, "bond_order": 0.78, "charge": -1.17, "hydrogen_bonds_accepted": 0, "angle_from_the_leaving_atom": 120}, {"atoms": "Si2–O16", "group": "O(P)", "length_ang": 1.788, "bond_order": 0.5, "charge": -0.98, "hydrogen_bonds_accepted": 0, "angle_from_the_leaving_atom": 96}], "other_changing_bonds": [{"atoms": "N1–H40", "length_ang": 1.514, "bond_order": 0.26}, {"atoms": "O12–H41", "length_ang": 1.259, "bond_order": 0.38}, {"atoms": "O18–H40", "length_ang": 1.079, "bond_order": 0.58}, {"atoms": "O18–H41", "length_ang": 1.16, "bond_order": 0.46}]}, {"point": "intermediate 2", "what": "an adduct", "molecules": "Si₄H₁₇PN₆O₄ + 4 H₂O", "free_energy_at_25_C_kJ_per_mol": {"ωB97M-V": -49.3, "PBE0-D3(BJ)": -58.5, "r²SCAN-D4": -55.3, "LC-ωPBE-D3(BJ)": -61.4, "ωB97M-V in C-PCM": -38.0}, "energy_without_thermal_terms_by_ωB97M-V_kJ_per_mol": -136.4, "centre": "Si2", "centre's_charge": 1.74, "centre's_neighbours": [{"atoms": "Si2–N10", "group": "NH(Si), which leaves", "length_ang": 1.75, "bond_order": 0.73, "charge": -1.17, "hydrogen_bonds_accepted": 1}, {"atoms": "Si2–N1", "group": "NH₃", "length_ang": 1.993, "bond_order": 0.43, "charge": -0.75, "hydrogen_bonds_accepted": 0, "angle_from_the_leaving_atom": 91}, {"atoms": "Si2–N3", "group": "NH₃", "length_ang": 1.94, "bond_order": 0.48, "charge": -0.77, "hydrogen_bonds_accepted": 0, "angle_from_the_leaving_atom": 92}, {"atoms": "Si2–N4", "group": "NH(Si)", "length_ang": 1.727, "bond_order": 0.79, "charge": -1.18, "hydrogen_bonds_accepted": 0, "angle_from_the_leaving_atom": 122}, {"atoms": "Si2–O12", "group": "O(P)", "length_ang": 1.668, "bond_order": 0.66, "charge": -0.98, "hydrogen_bonds_accepted": 0, "angle_from_the_leaving_atom": 120}]}, {"point": "saddle 3", "what": "Between the two ends of its descents, Si2–O19 forms.", "unstable_mode_per_cm": "79i", "that_mode_mostly_changes": ["Si2–O19"], "free_energy_at_25_C_kJ_per_mol": {"ωB97M-V": -5.4, "PBE0-D3(BJ)": -6.0, "r²SCAN-D4": -8.4, "LC-ωPBE-D3(BJ)": -16.4, "ωB97M-V in C-PCM": 5.6}, "energy_without_thermal_terms_by_ωB97M-V_kJ_per_mol": -96.4, "centre": "Si2", "centre's_charge": 1.72, "centre's_neighbours": [{"atoms": "Si2–N10", "group": "NH(Si), which leaves", "length_ang": 1.757, "bond_order": 0.73, "charge": -1.17, "hydrogen_bonds_accepted": 0}, {"atoms": "Si2–N1", "group": "NH₃", "length_ang": 1.976, "bond_order": 0.45, "charge": -0.75, "hydrogen_bonds_accepted": 0, "angle_from_the_leaving_atom": 89}, {"atoms": "Si2–N3", "group": "NH₃", "length_ang": 1.93, "bond_order": 0.51, "charge": -0.75, "hydrogen_bonds_accepted": 0, "angle_from_the_leaving_atom": 150}, {"atoms": "Si2–N4", "group": "NH(Si)", "length_ang": 1.738, "bond_order": 0.73, "charge": -1.18, "hydrogen_bonds_accepted": 0, "angle_from_the_leaving_atom": 110}, {"atoms": "Si2–O12", "group": "O(P)", "length_ang": 1.715, "bond_order": 0.58, "charge": -0.98, "hydrogen_bonds_accepted": 0, "angle_from_the_leaving_atom": 96}, {"atoms": "Si2–O19", "group": "OH₂", "length_ang": 2.643, "bond_order": 0.12, "charge": -0.8, "hydrogen_bonds_accepted": 0, "angle_from_the_leaving_atom": 79}]}, {"point": "intermediate 3", "what": "an adduct", "molecules": "Si₄H₁₉PN₆O₅ + 3 H₂O", "free_energy_at_25_C_kJ_per_mol": {"ωB97M-V": -17.9, "PBE0-D3(BJ)": -20.5, "r²SCAN-D4": -24.0, "LC-ωPBE-D3(BJ)": -32.7, "ωB97M-V in C-PCM": -1.7}, "energy_without_thermal_terms_by_ωB97M-V_kJ_per_mol": -116.1, "centre": "Si2", "centre's_charge": 1.7, "centre's_neighbours": [{"atoms": "Si2–N10", "group": "NH(Si), which leaves", "length_ang": 1.786, "bond_order": 0.67, "charge": -1.17, "hydrogen_bonds_accepted": 0}, {"atoms": "Si2–N1", "group": "NH₃", "length_ang": 1.996, "bond_order": 0.43, "charge": -0.75, "hydrogen_bonds_accepted": 0, "angle_from_the_leaving_atom": 90}, {"atoms": "Si2–N3", "group": "NH₃", "length_ang": 1.999, "bond_order": 0.44, "charge": -0.75, "hydrogen_bonds_accepted": 0, "angle_from_the_leaving_atom": 169}, {"atoms": "Si2–N4", "group": "NH(Si)", "length_ang": 1.781, "bond_order": 0.66, "charge": -1.18, "hydrogen_bonds_accepted": 0, "angle_from_the_leaving_atom": 98}, {"atoms": "Si2–O12", "group": "O(P)", "length_ang": 1.741, "bond_order": 0.54, "charge": -0.98, "hydrogen_bonds_accepted": 0, "angle_from_the_leaving_atom": 99}, {"atoms": "Si2–O19", "group": "OH₂", "length_ang": 1.932, "bond_order": 0.41, "charge": -0.71, "hydrogen_bonds_accepted": 0, "angle_from_the_leaving_atom": 89}]}, {"point": "saddle 4", "what": "Between the two ends of its descents, H34 moves from O11 to O15.", "unstable_mode_per_cm": "733i", "that_mode_mostly_changes": ["O11–H34", "O15–H34"], "free_energy_at_25_C_kJ_per_mol": {"ωB97M-V": -24.8, "PBE0-D3(BJ)": -31.5, "r²SCAN-D4": -35.8, "LC-ωPBE-D3(BJ)": -40.9, "ωB97M-V in C-PCM": -15.3}, "energy_without_thermal_terms_by_ωB97M-V_kJ_per_mol": -106.7, "note": "By ωB97M-V, with the thermal terms, it lies under a neighbouring minimum, and so is no barrier from that side.", "centre": "Si2", "centre's_charge": 1.69, "centre's_neighbours": [{"atoms": "Si2–N10", "group": "NH(Si), which leaves", "length_ang": 1.821, "bond_order": 0.63, "charge": -1.15, "hydrogen_bonds_accepted": 1}, {"atoms": "Si2–N1", "group": "NH₃", "length_ang": 2.0, "bond_order": 0.43, "charge": -0.74, "hydrogen_bonds_accepted": 0, "angle_from_the_leaving_atom": 173}, {"atoms": "Si2–N3", "group": "NH₃", "length_ang": 1.979, "bond_order": 0.45, "charge": -0.74, "hydrogen_bonds_accepted": 0, "angle_from_the_leaving_atom": 92}, {"atoms": "Si2–N4", "group": "NH(Si)", "length_ang": 1.795, "bond_order": 0.65, "charge": -1.18, "hydrogen_bonds_accepted": 0, "angle_from_the_leaving_atom": 96}, {"atoms": "Si2–O11", "group": "OH", "length_ang": 1.802, "bond_order": 0.5, "charge": -0.78, "hydrogen_bonds_accepted": 1, "angle_from_the_leaving_atom": 98}, {"atoms": "Si2–O12", "group": "O(P)", "length_ang": 1.82, "bond_order": 0.49, "charge": -0.99, "hydrogen_bonds_accepted": 0, "angle_from_the_leaving_atom": 89}], "other_changing_bonds": [{"atoms": "O11–H34", "length_ang": 1.216, "bond_order": 0.4}, {"atoms": "O15–H34", "length_ang": 1.193, "bond_order": 0.43}]}, {"point": "intermediate 4", "what": "an adduct", "molecules": "Si₄H₁₉PN₆O₅ + 3 H₂O", "free_energy_at_25_C_kJ_per_mol": {"ωB97M-V": -26.3, "PBE0-D3(BJ)": -30.5, "r²SCAN-D4": -33.4, "LC-ωPBE-D3(BJ)": -39.2, "ωB97M-V in C-PCM": -22.3}, "energy_without_thermal_terms_by_ωB97M-V_kJ_per_mol": -114.1, "centre": "Si2", "centre's_charge": 1.69, "centre's_neighbours": [{"atoms": "Si2–N10", "group": "NH(Si), which leaves", "length_ang": 1.83, "bond_order": 0.62, "charge": -1.15, "hydrogen_bonds_accepted": 1}, {"atoms": "Si2–N1", "group": "NH₃", "length_ang": 1.98, "bond_order": 0.46, "charge": -0.75, "hydrogen_bonds_accepted": 0, "angle_from_the_leaving_atom": 91}, {"atoms": "Si2–N3", "group": "NH₃", "length_ang": 2.008, "bond_order": 0.43, "charge": -0.74, "hydrogen_bonds_accepted": 0, "angle_from_the_leaving_atom": 173}, {"atoms": "Si2–N4", "group": "NH(Si)", "length_ang": 1.801, "bond_order": 0.64, "charge": -1.18, "hydrogen_bonds_accepted": 0, "angle_from_the_leaving_atom": 96}, {"atoms": "Si2–O11", "group": "OH", "length_ang": 1.765, "bond_order": 0.55, "charge": -0.86, "hydrogen_bonds_accepted": 1, "angle_from_the_leaving_atom": 98}, {"atoms": "Si2–O12", "group": "O(P)", "length_ang": 1.845, "bond_order": 0.46, "charge": -0.98, "hydrogen_bonds_accepted": 0, "angle_from_the_leaving_atom": 89}], "imaginary_modes_counted_as_real_per_cm": ["6i"]}, {"point": "saddle 5", "what": "Between the two ends of its descents, Si2–O12 breaks.", "unstable_mode_per_cm": "46i", "that_mode_mostly_changes": ["Si2–O12"], "free_energy_at_25_C_kJ_per_mol": {"ωB97M-V": 3.6, "PBE0-D3(BJ)": 2.6, "r²SCAN-D4": -1.5, "LC-ωPBE-D3(BJ)": -4.6, "ωB97M-V in C-PCM": 15.3}, "energy_without_thermal_terms_by_ωB97M-V_kJ_per_mol": -84.4, "centre": "Si2", "centre's_charge": 1.73, "centre's_neighbours": [{"atoms": "Si2–N10", "group": "NH(Si), which leaves", "length_ang": 1.774, "bond_order": 0.7, "charge": -1.17, "hydrogen_bonds_accepted": 1}, {"atoms": "Si2–N1", "group": "NH₃", "length_ang": 1.999, "bond_order": 0.45, "charge": -0.76, "hydrogen_bonds_accepted": 0, "angle_from_the_leaving_atom": 90}, {"atoms": "Si2–N3", "group": "NH₃", "length_ang": 1.923, "bond_order": 0.52, "charge": -0.74, "hydrogen_bonds_accepted": 0, "angle_from_the_leaving_atom": 142}, {"atoms": "Si2–N4", "group": "NH(Si)", "length_ang": 1.724, "bond_order": 0.78, "charge": -1.18, "hydrogen_bonds_accepted": 0, "angle_from_the_leaving_atom": 110}, {"atoms": "Si2–O11", "group": "OH", "length_ang": 1.734, "bond_order": 0.6, "charge": -0.86, "hydrogen_bonds_accepted": 1, "angle_from_the_leaving_atom": 96}, {"atoms": "Si2–O12", "group": "O(P)", "length_ang": 2.831, "bond_order": 0.07, "charge": -1.05, "hydrogen_bonds_accepted": 1, "angle_from_the_leaving_atom": 70}]}, {"point": "intermediate 5", "what": "an adduct", "molecules": "Si₄H₁₇N₆O⁺ + H₂PO₄⁻ + 3 H₂O", "free_energy_at_25_C_kJ_per_mol": {"ωB97M-V": -52.1, "PBE0-D3(BJ)": -59.7, "r²SCAN-D4": -62.2, "LC-ωPBE-D3(BJ)": -60.8, "ωB97M-V in C-PCM": -40.2}, "energy_without_thermal_terms_by_ωB97M-V_kJ_per_mol": -150.7, "centre": "Si2", "centre's_charge": 1.73, "centre's_neighbours": [{"atoms": "Si2–N10", "group": "NH(Si), which leaves", "length_ang": 1.754, "bond_order": 0.71, "charge": -1.18, "hydrogen_bonds_accepted": 1}, {"atoms": "Si2–N1", "group": "NH₃", "length_ang": 1.98, "bond_order": 0.45, "charge": -0.76, "hydrogen_bonds_accepted": 0, "angle_from_the_leaving_atom": 90}, {"atoms": "Si2–N3", "group": "NH₃", "length_ang": 1.986, "bond_order": 0.43, "charge": -0.75, "hydrogen_bonds_accepted": 0, "angle_from_the_leaving_atom": 91}, {"atoms": "Si2–N4", "group": "NH(Si)", "length_ang": 1.733, "bond_order": 0.78, "charge": -1.17, "hydrogen_bonds_accepted": 0, "angle_from_the_leaving_atom": 120}, {"atoms": "Si2–O17", "group": "OH", "length_ang": 1.661, "bond_order": 0.74, "charge": -0.89, "hydrogen_bonds_accepted": 1, "angle_from_the_leaving_atom": 118}]}, {"point": "saddle 6", "what": "Between the two ends of its descents, H37 moves from O15 to N10.", "unstable_mode_per_cm": "956i", "that_mode_mostly_changes": ["N10–H37", "O15–H37"], "free_energy_at_25_C_kJ_per_mol": {"ωB97M-V": -24.2, "PBE0-D3(BJ)": -37.6, "r²SCAN-D4": -39.3, "LC-ωPBE-D3(BJ)": -40.4, "ωB97M-V in C-PCM": -4.9}, "energy_without_thermal_terms_by_ωB97M-V_kJ_per_mol": -107.5, "centre": "Si2", "centre's_charge": 1.74, "centre's_neighbours": [{"atoms": "Si2–N10", "group": "NH(Si), which leaves", "length_ang": 1.801, "bond_order": 0.63, "charge": -1.07, "hydrogen_bonds_accepted": 1}, {"atoms": "Si2–N1", "group": "NH₃", "length_ang": 1.981, "bond_order": 0.45, "charge": -0.77, "hydrogen_bonds_accepted": 0, "angle_from_the_leaving_atom": 90}, {"atoms": "Si2–N3", "group": "NH₃", "length_ang": 1.976, "bond_order": 0.45, "charge": -0.75, "hydrogen_bonds_accepted": 0, "angle_from_the_leaving_atom": 90}, {"atoms": "Si2–N4", "group": "NH(Si)", "length_ang": 1.72, "bond_order": 0.84, "charge": -1.16, "hydrogen_bonds_accepted": 0, "angle_from_the_leaving_atom": 122}, {"atoms": "Si2–O17", "group": "OH", "length_ang": 1.658, "bond_order": 0.73, "charge": -0.92, "hydrogen_bonds_accepted": 1, "angle_from_the_leaving_atom": 112}], "other_changing_bonds": [{"atoms": "N10–H37", "length_ang": 1.28, "bond_order": 0.43}, {"atoms": "O15–H37", "length_ang": 1.224, "bond_order": 0.41}]}, {"point": "intermediate 6", "what": "an adduct", "molecules": "Si₄H₁₈N₆O²⁺ + HPO₄²⁻ + 3 H₂O", "free_energy_at_25_C_kJ_per_mol": {"ωB97M-V": -30.7, "PBE0-D3(BJ)": -41.7, "r²SCAN-D4": -41.4, "LC-ωPBE-D3(BJ)": -47.2, "ωB97M-V in C-PCM": -12.6}, "energy_without_thermal_terms_by_ωB97M-V_kJ_per_mol": -123.7, "centre": "Si2", "centre's_charge": 1.74, "centre's_neighbours": [{"atoms": "Si2–N10", "group": "NH₂(Si), which leaves", "length_ang": 1.855, "bond_order": 0.55, "charge": -0.97, "hydrogen_bonds_accepted": 0}, {"atoms": "Si2–N1", "group": "NH₃", "length_ang": 1.968, "bond_order": 0.46, "charge": -0.77, "hydrogen_bonds_accepted": 0, "angle_from_the_leaving_atom": 88}, {"atoms": "Si2–N3", "group": "NH₃", "length_ang": 1.955, "bond_order": 0.47, "charge": -0.77, "hydrogen_bonds_accepted": 0, "angle_from_the_leaving_atom": 88}, {"atoms": "Si2–N4", "group": "NH(Si)", "length_ang": 1.718, "bond_order": 0.82, "charge": -1.17, "hydrogen_bonds_accepted": 0, "angle_from_the_leaving_atom": 118}, {"atoms": "Si2–O17", "group": "OH", "length_ang": 1.636, "bond_order": 0.8, "charge": -0.94, "hydrogen_bonds_accepted": 0, "angle_from_the_leaving_atom": 114}]}, {"point": "saddle 7", "what": "Between the two ends of its descents, H38 moves from N3 to O15.", "unstable_mode_per_cm": "946i", "that_mode_mostly_changes": ["N3–H38", "O15–H38"], "free_energy_at_25_C_kJ_per_mol": {"ωB97M-V": -16.2, "PBE0-D3(BJ)": -27.1, "r²SCAN-D4": -31.4, "LC-ωPBE-D3(BJ)": -32.2, "ωB97M-V in C-PCM": 7.7}, "energy_without_thermal_terms_by_ωB97M-V_kJ_per_mol": -96.8, "centre": "Si2", "centre's_charge": 1.74, "centre's_neighbours": [{"atoms": "Si2–N10", "group": "NH₂(Si), which leaves", "length_ang": 1.959, "bond_order": 0.47, "charge": -0.95, "hydrogen_bonds_accepted": 0}, {"atoms": "Si2–N1", "group": "NH₃", "length_ang": 1.978, "bond_order": 0.45, "charge": -0.76, "hydrogen_bonds_accepted": 0, "angle_from_the_leaving_atom": 173}, {"atoms": "Si2–N3", "group": "NH₂", "length_ang": 1.8, "bond_order": 0.65, "charge": -0.88, "hydrogen_bonds_accepted": 1, "angle_from_the_leaving_atom": 89}, {"atoms": "Si2–N4", "group": "NH(Si)", "length_ang": 1.723, "bond_order": 0.78, "charge": -1.18, "hydrogen_bonds_accepted": 0, "angle_from_the_leaving_atom": 94}, {"atoms": "Si2–O19", "group": "OH", "length_ang": 1.659, "bond_order": 0.74, "charge": -0.88, "hydrogen_bonds_accepted": 1, "angle_from_the_leaving_atom": 86}], "other_changing_bonds": [{"atoms": "N3–H38", "length_ang": 1.284, "bond_order": 0.43}, {"atoms": "O15–H38", "length_ang": 1.225, "bond_order": 0.41}]}, {"point": "intermediate 7", "what": "an adduct", "molecules": "Si₄H₁₇N₆O⁺ + H₂PO₄⁻ + 3 H₂O", "free_energy_at_25_C_kJ_per_mol": {"ωB97M-V": -23.1, "PBE0-D3(BJ)": -28.5, "r²SCAN-D4": -31.0, "LC-ωPBE-D3(BJ)": -33.7, "ωB97M-V in C-PCM": -8.3}, "energy_without_thermal_terms_by_ωB97M-V_kJ_per_mol": -116.5, "centre": "Si2", "centre's_charge": 1.73, "centre's_neighbours": [{"atoms": "Si2–N10", "group": "NH₂(Si), which leaves", "length_ang": 1.978, "bond_order": 0.45, "charge": -0.95, "hydrogen_bonds_accepted": 0}, {"atoms": "Si2–N1", "group": "NH₃", "length_ang": 1.995, "bond_order": 0.43, "charge": -0.76, "hydrogen_bonds_accepted": 0, "angle_from_the_leaving_atom": 174}, {"atoms": "Si2–N3", "group": "NH₂", "length_ang": 1.749, "bond_order": 0.76, "charge": -0.98, "hydrogen_bonds_accepted": 1, "angle_from_the_leaving_atom": 90}, {"atoms": "Si2–N4", "group": "NH(Si)", "length_ang": 1.73, "bond_order": 0.76, "charge": -1.18, "hydrogen_bonds_accepted": 0, "angle_from_the_leaving_atom": 94}, {"atoms": "Si2–O19", "group": "OH", "length_ang": 1.667, "bond_order": 0.71, "charge": -0.88, "hydrogen_bonds_accepted": 1, "angle_from_the_leaving_atom": 86}]}, {"point": "saddle 8", "what": "Between the two ends of its descents, Si2–N10 breaks.", "unstable_mode_per_cm": "129i", "that_mode_mostly_changes": ["Si2–N10"], "free_energy_at_25_C_kJ_per_mol": {"ωB97M-V": -8.2, "PBE0-D3(BJ)": -10.5, "r²SCAN-D4": -14.5, "LC-ωPBE-D3(BJ)": -12.8, "ωB97M-V in C-PCM": 0.5}, "energy_without_thermal_terms_by_ωB97M-V_kJ_per_mol": -90.9, "centre": "Si2", "centre's_charge": 1.77, "centre's_neighbours": [{"atoms": "Si2–N10", "group": "NH₂(Si), which leaves", "length_ang": 2.537, "bond_order": 0.18, "charge": -0.99, "hydrogen_bonds_accepted": 0}, {"atoms": "Si2–N1", "group": "NH₂", "length_ang": 1.733, "bond_order": 0.79, "charge": -0.98, "hydrogen_bonds_accepted": 1, "angle_from_the_leaving_atom": 82}, {"atoms": "Si2–N3", "group": "NH₃", "length_ang": 1.87, "bond_order": 0.54, "charge": -0.79, "hydrogen_bonds_accepted": 0, "angle_from_the_leaving_atom": 177}, {"atoms": "Si2–N4", "group": "NH(Si)", "length_ang": 1.712, "bond_order": 0.8, "charge": -1.18, "hydrogen_bonds_accepted": 0, "angle_from_the_leaving_atom": 85}, {"atoms": "Si2–O17", "group": "OH", "length_ang": 1.625, "bond_order": 0.78, "charge": -0.91, "hydrogen_bonds_accepted": 0, "angle_from_the_leaving_atom": 82}]}, {"point": "the products' complex", "molecules": "Si₄H₁₉N₆O₂⁺ + H₂PO₄⁻ + 2 H₂O", "free_energy_at_25_C_kJ_per_mol": {"ωB97M-V": -78.3, "PBE0-D3(BJ)": -85.1, "r²SCAN-D4": -91.9, "LC-ωPBE-D3(BJ)": -84.9, "ωB97M-V in C-PCM": -68.6}, "energy_without_thermal_terms_by_ωB97M-V_kJ_per_mol": -170.8, "centre": "Si2", "centre's_charge": 1.79, "centre's_neighbours": [{"atoms": "Si2–N10", "group": "NH₂(Si), which leaves", "length_ang": 5.342, "bond_order": 0, "charge": -0.99, "hydrogen_bonds_accepted": 1}, {"atoms": "Si2–N1", "group": "NH₃", "length_ang": 1.989, "bond_order": 0.43, "charge": -0.77, "hydrogen_bonds_accepted": 0}, {"atoms": "Si2–N3", "group": "NH₃", "length_ang": 1.939, "bond_order": 0.47, "charge": -0.76, "hydrogen_bonds_accepted": 0}, {"atoms": "Si2–N4", "group": "NH(Si)", "length_ang": 1.73, "bond_order": 0.77, "charge": -1.19, "hydrogen_bonds_accepted": 0}, {"atoms": "Si2–O17", "group": "OH", "length_ang": 1.69, "bond_order": 0.66, "charge": -0.86, "hydrogen_bonds_accepted": 2}, {"atoms": "Si2–O19", "group": "OH", "length_ang": 1.645, "bond_order": 0.77, "charge": -0.93, "hydrogen_bonds_accepted": 0}]}], "another_path": {"mechanism": "associative: the centre takes a new group, and the bond breaks afterwards", "points": ["the reactants' complex", "saddle 1", "intermediate 1", "saddle 2", "intermediate 2", {"point": "saddle 9", "what": "Between the two ends of its descents, H33 moves from O11 to N10 and H42 moves from O14 to O11.", "unstable_mode_per_cm": "1056i", "that_mode_mostly_changes": ["N10–H33", "O11–H33"], "free_energy_at_25_C_kJ_per_mol": {"ωB97M-V": -5.2, "PBE0-D3(BJ)": -22.8, "r²SCAN-D4": -25.0, "LC-ωPBE-D3(BJ)": -26.4, "ωB97M-V in C-PCM": 25.3}, "energy_without_thermal_terms_by_ωB97M-V_kJ_per_mol": -84.6, "centre": "Si2", "centre's_charge": 1.74, "centre's_neighbours": [{"atoms": "Si2–N10", "group": "NH(Si), which leaves", "length_ang": 1.798, "bond_order": 0.64, "charge": -1.09, "hydrogen_bonds_accepted": 1}, {"atoms": "Si2–N1", "group": "NH₃", "length_ang": 1.989, "bond_order": 0.44, "charge": -0.75, "hydrogen_bonds_accepted": 0, "angle_from_the_leaving_atom": 90}, {"atoms": "Si2–N3", "group": "NH₃", "length_ang": 1.938, "bond_order": 0.48, "charge": -0.76, "hydrogen_bonds_accepted": 0, "angle_from_the_leaving_atom": 92}, {"atoms": "Si2–N4", "group": "NH(Si)", "length_ang": 1.721, "bond_order": 0.83, "charge": -1.16, "hydrogen_bonds_accepted": 0, "angle_from_the_leaving_atom": 121}, {"atoms": "Si2–O12", "group": "O(P)", "length_ang": 1.656, "bond_order": 0.7, "charge": -0.99, "hydrogen_bonds_accepted": 0, "angle_from_the_leaving_atom": 114}], "other_changing_bonds": [{"atoms": "N10–H33", "length_ang": 1.325, "bond_order": 0.39}, {"atoms": "O11–H33", "length_ang": 1.2, "bond_order": 0.44}, {"atoms": "O11–H42", "length_ang": 1.082, "bond_order": 0.56}, {"atoms": "O14–H42", "length_ang": 1.387, "bond_order": 0.28}]}, {"point": "intermediate 8", "what": "an adduct", "molecules": "Si₄H₁₇PN₆O₄ + 4 H₂O", "free_energy_at_25_C_kJ_per_mol": {"ωB97M-V": -21.6, "PBE0-D3(BJ)": -32.2, "r²SCAN-D4": -30.6, "LC-ωPBE-D3(BJ)": -39.2, "ωB97M-V in C-PCM": 3.5}, "energy_without_thermal_terms_by_ωB97M-V_kJ_per_mol": -113.2, "centre": "Si2", "centre's_charge": 1.74, "centre's_neighbours": [{"atoms": "Si2–N10", "group": "NH₂(Si), which leaves", "length_ang": 1.846, "bond_order": 0.57, "charge": -0.97, "hydrogen_bonds_accepted": 0}, {"atoms": "Si2–N1", "group": "NH₃", "length_ang": 1.942, "bond_order": 0.48, "charge": -0.76, "hydrogen_bonds_accepted": 0, "angle_from_the_leaving_atom": 90}, {"atoms": "Si2–N3", "group": "NH₃", "length_ang": 1.966, "bond_order": 0.47, "charge": -0.76, "hydrogen_bonds_accepted": 0, "angle_from_the_leaving_atom": 88}, {"atoms": "Si2–N4", "group": "NH(Si)", "length_ang": 1.713, "bond_order": 0.84, "charge": -1.16, "hydrogen_bonds_accepted": 0, "angle_from_the_leaving_atom": 120}, {"atoms": "Si2–O12", "group": "O(P)", "length_ang": 1.642, "bond_order": 0.73, "charge": -0.99, "hydrogen_bonds_accepted": 0, "angle_from_the_leaving_atom": 112}]}, {"point": "saddle 10", "what": "Between the two ends of its descents, Si2–O19 forms and H43 moves from O19 to O15.", "unstable_mode_per_cm": "65i", "that_mode_mostly_changes": ["Si2–O19"], "free_energy_at_25_C_kJ_per_mol": {"ωB97M-V": 6.9, "PBE0-D3(BJ)": 1.8, "r²SCAN-D4": -1.4, "LC-ωPBE-D3(BJ)": -7.1, "ωB97M-V in C-PCM": 35.0}, "energy_without_thermal_terms_by_ωB97M-V_kJ_per_mol": -87.8, "centre": "Si2", "centre's_charge": 1.75, "centre's_neighbours": [{"atoms": "Si2–N10", "group": "NH₂(Si), which leaves", "length_ang": 1.884, "bond_order": 0.55, "charge": -0.93, "hydrogen_bonds_accepted": 0}, {"atoms": "Si2–N1", "group": "NH₃", "length_ang": 1.987, "bond_order": 0.46, "charge": -0.77, "hydrogen_bonds_accepted": 0, "angle_from_the_leaving_atom": 85}, {"atoms": "Si2–N3", "group": "NH₃", "length_ang": 1.884, "bond_order": 0.55, "charge": -0.77, "hydrogen_bonds_accepted": 0, "angle_from_the_leaving_atom": 133}, {"atoms": "Si2–N4", "group": "NH(Si)", "length_ang": 1.704, "bond_order": 0.83, "charge": -1.17, "hydrogen_bonds_accepted": 0, "angle_from_the_leaving_atom": 114}, {"atoms": "Si2–O12", "group": "O(P)", "length_ang": 1.67, "bond_order": 0.66, "charge": -1.0, "hydrogen_bonds_accepted": 0, "angle_from_the_leaving_atom": 89}, {"atoms": "Si2–O19", "group": "OH₂", "length_ang": 3.186, "bond_order": 0.03, "charge": -0.83, "hydrogen_bonds_accepted": 0, "angle_from_the_leaving_atom": 72}]}, {"point": "intermediate 9", "what": "an adduct", "molecules": "Si₄H₁₉PN₆O₅ + 3 H₂O", "free_energy_at_25_C_kJ_per_mol": {"ωB97M-V": -60.0, "PBE0-D3(BJ)": -64.2, "r²SCAN-D4": -66.0, "LC-ωPBE-D3(BJ)": -75.9, "ωB97M-V in C-PCM": -47.3}, "energy_without_thermal_terms_by_ωB97M-V_kJ_per_mol": -157.0, "centre": "Si2", "centre's_charge": 1.71, "centre's_neighbours": [{"atoms": "Si2–N10", "group": "NH₂(Si), which leaves", "length_ang": 1.973, "bond_order": 0.46, "charge": -0.94, "hydrogen_bonds_accepted": 0}, {"atoms": "Si2–N1", "group": "NH₃", "length_ang": 1.976, "bond_order": 0.47, "charge": -0.76, "hydrogen_bonds_accepted": 0, "angle_from_the_leaving_atom": 87}, {"atoms": "Si2–N3", "group": "NH₃", "length_ang": 1.982, "bond_order": 0.44, "charge": -0.75, "hydrogen_bonds_accepted": 0, "angle_from_the_leaving_atom": 171}, {"atoms": "Si2–N4", "group": "NH(Si)", "length_ang": 1.802, "bond_order": 0.65, "charge": -1.18, "hydrogen_bonds_accepted": 0, "angle_from_the_leaving_atom": 94}, {"atoms": "Si2–O12", "group": "O(P)", "length_ang": 1.769, "bond_order": 0.53, "charge": -1.0, "hydrogen_bonds_accepted": 0, "angle_from_the_leaving_atom": 89}, {"atoms": "Si2–O17", "group": "OH", "length_ang": 1.725, "bond_order": 0.6, "charge": -0.87, "hydrogen_bonds_accepted": 1, "angle_from_the_leaving_atom": 94}]}, {"point": "saddle 11", "what": "Between the two ends of its descents, Si2–O12 breaks.", "unstable_mode_per_cm": "88i", "that_mode_mostly_changes": ["Si2–O12"], "free_energy_at_25_C_kJ_per_mol": {"ωB97M-V": 3.1, "PBE0-D3(BJ)": -2.1, "r²SCAN-D4": -3.7, "LC-ωPBE-D3(BJ)": -12.9, "ωB97M-V in C-PCM": 28.0}, "energy_without_thermal_terms_by_ωB97M-V_kJ_per_mol": -88.9, "centre": "Si2", "centre's_charge": 1.73, "centre's_neighbours": [{"atoms": "Si2–N10", "group": "NH₂(Si), which leaves", "length_ang": 1.893, "bond_order": 0.55, "charge": -0.94, "hydrogen_bonds_accepted": 0}, {"atoms": "Si2–N1", "group": "NH₃", "length_ang": 1.939, "bond_order": 0.51, "charge": -0.76, "hydrogen_bonds_accepted": 0, "angle_from_the_leaving_atom": 86}, {"atoms": "Si2–N3", "group": "NH₃", "length_ang": 1.894, "bond_order": 0.53, "charge": -0.76, "hydrogen_bonds_accepted": 0, "angle_from_the_leaving_atom": 143}, {"atoms": "Si2–N4", "group": "NH(Si)", "length_ang": 1.722, "bond_order": 0.78, "charge": -1.18, "hydrogen_bonds_accepted": 0, "angle_from_the_leaving_atom": 109}, {"atoms": "Si2–O12", "group": "O(P)", "length_ang": 2.731, "bond_order": 0.1, "charge": -1.06, "hydrogen_bonds_accepted": 1, "angle_from_the_leaving_atom": 75}, {"atoms": "Si2–O17", "group": "OH", "length_ang": 1.7, "bond_order": 0.65, "charge": -0.87, "hydrogen_bonds_accepted": 1, "angle_from_the_leaving_atom": 92}]}, "intermediate 6", "saddle 7", "intermediate 7", "saddle 8", "the products' complex"]}, "net_reaction": {"about": "That bond's reaction with the neutral reagent, between separate molecules in the continuum with no explicit water, each at 1 mol/L but for water, which is pure. Against eight measured equilibria, ωB97M-V's net reactions are 28 kJ/mol (109%) too favourable for the four in which HF replaces a borate's OH, and 6 (47%) off on average for the rest.", "smiles": "N[Si]1(N)N[SiH2]N[SiH2]N[SiH2]N1 + O >> N[SiH2]N[SiH2]N[SiH2]N[Si](N)(N)O", "free_energy_at_25_C_kJ_per_mol": {"ωB97M-V": -17.8, "PBE0-D3(BJ)": -22.6, "r²SCAN-D4": -25.4, "LC-ωPBE-D3(BJ)": -16.0, "CCSD(T)": -14.0, "ωB97M-V in C-PCM": -19.3}, "energy_without_thermal_terms_by_ωB97M-V_kJ_per_mol": -52.7}, "other_saddles_or_held_points": {"about": "These are the structures' own B3LYP-D4 energies, with no thermal terms, above the reactants' complex. None is on the paths above.", "list": [{"between": ["the products' complex", "intermediate 6"], "is_a_saddle": true, "energy_kJ_per_mol": 3.7, "changing_bonds_ang": ["Si–N 2.51"]}, {"between": ["the reactants' complex", "intermediate 2"], "is_a_saddle": true, "energy_kJ_per_mol": 36.4, "changing_bonds_ang": ["Si–O 2.40"]}]}, "starts_in_the_search": 9708, "doubts": ["Some of these results are doubtful; see the notes after them."], "series": ["Si(NH₂)₂ in a ring of NH and SiH₂, in which what changes is the ring's size", "Si(NH₂)₂–NH in the ring Si(NH₂)₂NH(SiH₂NH)₃ with each etchant"], "structures_ang": {"the separate cluster": ["N -0.972 -1.980 0.207", "Si -0.167 -1.132 -1.052", "N -0.027 -1.756 -2.649", "N -1.067 0.334 -1.237", "Si -1.996 1.265 -0.127", "N -0.983 2.306 0.817", "Si 0.700 2.142 1.166", "N 1.131 0.615 1.847", "Si 2.006 -0.684 1.114", "N 1.463 -1.007 -0.489", "H -1.987 -2.053 0.215", "H -0.551 -2.823 0.591", "H -0.854 -1.800 -3.241", "H 0.571 -2.563 -2.821", "H -0.847 0.830 -2.103", "H -2.775 0.340 0.734", "H -2.960 2.115 -0.875", "H -1.451 3.082 1.290", "H 1.017 3.260 2.091", "H 1.539 2.259 -0.052", "H 0.733 0.406 2.765", "H 3.460 -0.399 0.984", "H 1.839 -1.835 2.038", "H 2.175 -0.924 -1.214"], "the reactants' complex": ["N -2.312 0.391 0.112", "Si -0.800 0.959 0.715", "N 0.263 0.784 -0.753", "N -0.183 -0.106 1.887", "Si 0.199 0.175 3.553", "N 1.495 1.310 3.660", "Si 2.709 1.676 2.494", "N 2.020 2.720 1.293", "Si 0.575 3.648 1.449", "N -0.780 2.585 1.202", "O 2.715 -1.903 0.102", "O -2.177 -2.086 -1.028", "P -0.790 -2.855 -0.926", "O -0.551 -3.105 0.651", "O -0.940 -4.140 -1.676", "O 0.353 -1.941 -1.313", "O -1.491 -3.546 -4.330", "O -0.095 -1.122 -3.940", "O -1.090 1.312 -3.186", "H -2.203 -1.167 -0.603", "H -3.026 0.219 0.823", "H 0.407 -0.233 -0.966", "H 1.187 1.212 -0.620", "H -0.155 -1.094 1.616", "H -0.934 0.733 4.332", "H 0.533 -1.164 4.100", "H 1.543 1.846 4.529", "H 3.199 0.445 1.825", "H 3.847 2.315 3.199", "H 2.614 2.958 0.496", "H 0.435 4.284 2.781", "H 0.612 4.711 0.416", "H -1.703 2.997 1.356", "H 1.855 -1.932 -0.379", "H 2.610 -1.184 0.744", "H -0.798 0.445 -3.567", "H -1.211 -3.683 1.069", "H -1.339 -3.827 -3.394", "H -0.165 1.182 -1.621", "H -2.454 -3.483 -4.418", "H 0.180 -1.375 -3.030", "H -0.658 -1.882 -4.212", "H -0.759 1.983 -3.802", "H -2.737 0.940 -0.640"], "saddle 1": ["N 1.962 -0.181 -0.395", "Si 0.486 0.286 -1.131", "N 1.041 0.299 -2.898", "N -0.880 -0.730 -1.255", "Si -2.038 -1.451 -0.170", "N -2.734 -0.377 0.981", "Si -3.587 1.092 0.716", "N -2.475 2.431 0.566", "Si -1.435 2.700 -0.809", "N 0.076 1.871 -0.679", "O 3.213 1.890 1.022", "O 0.171 -0.290 1.824", "P 0.301 0.679 2.972", "O 1.822 1.132 3.177", "O -0.195 0.229 4.312", "O -0.399 2.073 2.565", "O 1.811 -2.395 -3.136", "O 1.223 -2.754 1.772", "O 1.212 -3.725 -0.804", "H 2.559 -0.822 -0.919", "H -1.105 2.042 1.872", "H 1.828 0.941 -3.053", "H 0.302 0.574 -3.556", "H -0.991 -1.130 -2.190", "H -3.095 -1.954 -1.082", "H -1.472 -2.585 0.592", "H -2.216 -0.403 1.862", "H -4.366 0.896 -0.532", "H -4.480 1.419 1.850", "H -2.796 3.292 1.018", "H -2.099 2.200 -2.034", "H -1.175 4.154 -0.881", "H 2.299 1.449 2.355", "H 0.785 -1.864 1.859", "H 2.856 1.237 0.363", "H 0.330 -4.108 -0.920", "H 0.806 2.378 -0.178", "H 1.622 -2.841 -2.272", "H 1.365 -0.665 -3.159", "H 2.755 -2.540 -3.294", "H 0.705 -3.348 2.335", "H 2.977 2.764 0.676", "H 1.200 -3.338 0.108", "H 1.831 -0.531 0.555"], "intermediate 1": ["N -1.779 0.029 -2.745", "Si -0.474 0.704 -1.868", "N -0.294 2.074 -3.352", "N 1.219 0.367 -2.011", "Si 2.150 -0.785 -1.114", "N 2.222 -0.494 0.591", "Si 2.511 1.059 1.288", "N 1.148 2.123 1.351", "Si 0.378 2.974 0.077", "N -0.874 2.015 -0.708", "O -2.180 -4.179 -0.233", "O -1.946 0.526 1.130", "P -1.398 -0.868 0.660", "O -2.697 -1.677 0.281", "O -0.594 -1.587 1.699", "O -0.582 -0.603 -0.619", "O 0.466 -0.805 4.069", "O -0.942 1.572 3.633", "O 0.339 -4.009 0.824", "H -1.591 1.257 0.446", "H -2.255 -0.811 -2.432", "H -1.160 2.598 -3.510", "H 0.432 2.771 -3.159", "H 1.755 0.873 -2.712", "H 1.704 -2.187 -1.294", "H 3.518 -0.649 -1.681", "H 1.571 -1.073 1.127", "H 3.552 1.697 0.447", "H 2.974 0.885 2.685", "H 0.568 2.017 2.193", "H -0.320 4.173 0.600", "H 1.423 3.374 -0.895", "H -1.614 2.623 -1.073", "H -2.157 -4.351 -1.188", "H -1.237 -4.234 0.068", "H 0.097 -3.122 1.188", "H -2.530 -2.657 0.065", "H 0.147 -1.115 3.186", "H -0.048 1.643 -4.250", "H 1.429 -0.747 3.988", "H -1.403 1.248 2.836", "H -0.398 0.799 3.905", "H 0.999 -3.819 0.140", "H -2.132 0.370 -3.633"], "saddle 2": ["N -1.814 1.110 -1.762", "Si -0.187 1.103 -1.054", "N 0.276 2.626 -2.349", "N 1.156 0.225 -1.700", "Si 1.825 -1.282 -1.178", "N 2.484 -1.223 0.416", "Si 3.374 0.088 1.096", "N 2.473 1.413 1.751", "Si 1.605 2.651 0.905", "N 0.064 2.228 0.261", "O -0.850 -4.173 0.526", "O -2.261 0.556 1.725", "P -1.435 -0.647 1.251", "O -2.237 -1.901 0.988", "O -0.400 -0.874 2.433", "O -0.630 -0.292 -0.026", "O -3.040 -1.784 -1.662", "O -3.427 1.900 0.090", "O 0.946 -3.144 2.277", "H -0.639 2.127 0.997", "H -2.211 0.168 -1.859", "H 0.247 2.362 -3.339", "H -0.371 3.410 -2.229", "H 1.663 0.642 -2.477", "H 0.884 -2.425 -1.220", "H 2.901 -1.538 -2.176", "H 2.088 -1.893 1.081", "H 4.202 0.641 -0.004", "H 4.215 -0.443 2.197", "H 2.195 1.294 2.728", "H 1.408 3.770 1.857", "H 2.459 3.059 -0.238", "H -4.008 -1.796 -1.683", "H -0.457 -4.089 -0.356", "H 0.353 -3.653 1.663", "H 0.981 -3.654 3.100", "H -1.398 -3.352 0.637", "H -2.808 -1.864 -0.706", "H 1.213 3.003 -2.175", "H -2.788 1.672 -0.749", "H -2.910 1.273 0.918", "H -3.310 2.843 0.296", "H 0.118 -1.735 2.395", "H -1.949 1.601 -2.646"], "intermediate 2": ["N 0.975 -0.146 -2.104", "Si 0.514 -0.152 -0.165", "N 0.033 -0.314 1.707", "N 2.141 0.291 0.210", "Si 2.841 1.145 1.540", "N 1.740 2.320 2.174", "Si 1.046 3.730 1.436", "N 0.780 3.510 -0.253", "Si -0.492 2.656 -1.053", "N -0.729 1.049 -0.434", "O -2.858 -0.822 1.812", "O 0.168 -1.769 -0.380", "P -0.856 -2.976 -0.412", "O -0.674 -3.575 -1.881", "O -2.263 -2.446 -0.249", "O -0.402 -4.022 0.562", "O -1.191 -1.645 -3.651", "O -2.843 -0.393 -1.938", "O 1.164 -2.919 2.522", "H 0.190 -0.464 -2.688", "H 1.732 -0.812 -2.287", "H -0.979 -0.495 1.835", "H 0.242 0.539 2.237", "H 2.792 0.248 -0.573", "H 4.101 1.723 1.006", "H 3.166 0.272 2.696", "H 1.679 2.319 3.196", "H -0.244 3.983 2.127", "H 1.924 4.919 1.584", "H 1.492 3.911 -0.866", "H -1.802 3.326 -0.873", "H -0.121 2.617 -2.486", "H -1.438 1.062 0.303", "H -3.141 -1.352 2.571", "H -2.705 -1.477 1.081", "H 0.874 -3.275 3.375", "H -0.881 -2.915 -2.606", "H -1.542 -1.836 -4.533", "H 0.523 -1.110 2.151", "H -1.903 -1.147 -3.164", "H -2.179 0.228 -1.570", "H -2.764 -1.164 -1.322", "H 0.598 -3.374 1.849", "H 1.290 0.751 -2.486"], "saddle 3": ["N 1.219 -1.775 2.001", "Si 0.677 -0.579 0.524", "N 1.597 -1.888 -0.556", "N 1.969 0.557 0.773", "Si 2.235 2.032 -0.057", "N 0.837 3.093 -0.091", "Si -0.294 3.458 1.197", "N -0.064 2.500 2.602", "Si -0.722 0.912 2.860", "N -0.720 -0.100 1.476", "O 1.455 -1.242 -3.460", "O 0.107 0.066 -0.959", "P -1.119 0.517 -1.822", "O -0.739 2.034 -2.183", "O -2.401 0.482 -1.032", "O -1.116 -0.262 -3.119", "O -3.585 -1.601 0.187", "O -1.301 -2.946 -2.647", "O -0.964 -2.603 0.082", "H 1.094 -1.331 2.916", "H 0.608 -2.599 2.002", "H 1.547 -1.640 -1.561", "H 2.592 -1.925 -0.314", "H 2.550 0.442 1.602", "H 3.383 2.685 0.627", "H 2.602 1.843 -1.483", "H 1.039 3.925 -0.657", "H -1.670 3.180 0.719", "H -0.165 4.903 1.510", "H 0.721 2.756 3.204", "H -2.136 1.006 3.301", "H 0.107 0.320 3.943", "H -1.567 0.001 0.915", "H 2.051 -0.489 -3.591", "H 0.553 -0.842 -3.418", "H -1.062 -2.798 -0.881", "H -0.213 2.463 -1.449", "H 1.232 -2.840 -0.467", "H -3.207 -0.816 -0.290", "H -3.949 -1.243 1.010", "H -2.197 -3.261 -2.839", "H -1.308 -1.983 -2.880", "H -1.861 -2.295 0.330", "H 2.186 -2.116 1.973"], "intermediate 3": ["N 1.050 -2.014 1.939", "Si 0.374 -0.755 0.546", "N 1.531 -1.842 -0.669", "N 1.706 0.385 0.853", "Si 2.105 1.755 -0.080", "N 0.833 2.967 -0.194", "Si -0.383 3.331 1.012", "N -0.103 2.602 2.539", "Si -0.499 0.978 3.010", "N -0.802 -0.085 1.712", "O 1.591 -0.827 -3.528", "O -0.110 0.138 -0.868", "P -1.199 0.541 -1.904", "O -0.733 2.023 -2.310", "O -2.583 0.583 -1.305", "O -1.071 -0.323 -3.148", "O -3.427 -1.464 0.139", "O -0.931 -2.908 -2.382", "O -0.895 -2.154 0.137", "H 1.123 -1.538 2.843", "H 0.384 -2.779 2.073", "H 1.503 -1.483 -1.636", "H 2.505 -1.759 -0.370", "H 2.300 0.242 1.667", "H 3.308 2.368 0.554", "H 2.474 1.441 -1.486", "H 1.177 3.815 -0.655", "H -1.703 2.860 0.537", "H -0.409 4.810 1.142", "H 0.591 3.064 3.131", "H -1.732 0.960 3.848", "H 0.629 0.532 3.879", "H -1.767 -0.404 1.669", "H 2.040 0.013 -3.350", "H 0.627 -0.608 -3.465", "H -0.881 -2.512 -0.807", "H -0.174 2.435 -1.585", "H 1.327 -2.845 -0.722", "H -3.204 -0.649 -0.398", "H -3.878 -1.145 0.935", "H -1.753 -3.378 -2.588", "H -1.041 -1.997 -2.767", "H -1.864 -1.927 0.283", "H 1.964 -2.446 1.767"], "saddle 4": ["N 2.059 -1.086 -0.323", "Si 0.414 0.017 -0.602", "N 0.929 -0.037 -2.513", "N 1.355 1.524 -0.340", "Si 1.621 2.409 1.094", "N 0.152 2.476 2.042", "Si -1.299 3.325 1.607", "N -1.317 3.579 -0.092", "Si -1.344 2.500 -1.447", "N -1.156 0.851 -0.995", "O 0.133 -0.201 1.164", "O -0.385 -1.587 -0.919", "P -1.145 -2.661 -0.094", "O -2.704 -2.418 -0.294", "O -0.818 -2.376 1.402", "O -0.832 -4.050 -0.546", "O -3.267 -0.017 0.672", "O 1.888 -4.164 -0.822", "O 1.775 -3.529 1.959", "H 2.056 -2.004 -0.781", "H 2.175 -1.274 0.676", "H 0.435 -0.798 -2.987", "H 1.927 -0.176 -2.698", "H 1.769 1.953 -1.166", "H 2.126 3.750 0.697", "H 2.615 1.814 2.031", "H 0.286 2.321 3.045", "H -2.452 2.521 2.085", "H -1.378 4.666 2.243", "H -1.241 4.563 -0.359", "H -2.657 2.586 -2.150", "H -0.325 2.988 -2.422", "H -1.772 0.256 -1.552", "H -0.388 -1.264 1.441", "H -0.178 0.605 1.633", "H 0.879 -3.143 1.892", "H -3.005 -1.536 0.090", "H -2.485 0.417 0.237", "H 0.668 0.827 -2.998", "H -3.082 0.024 1.623", "H 0.901 -4.232 -0.810", "H 2.207 -5.020 -1.143", "H 1.958 -3.813 1.039", "H 2.901 -0.587 -0.618"], "intermediate 4": ["N 0.758 -0.226 -2.171", "Si 0.361 -0.034 -0.241", "N 2.009 -1.155 0.011", "N 1.359 1.459 -0.098", "Si 1.712 2.372 1.299", "N 0.290 2.585 2.289", "Si -1.153 3.444 1.863", "N -1.236 3.611 0.155", "Si -1.344 2.465 -1.141", "N -1.206 0.836 -0.607", "O 0.148 -0.193 1.503", "O -0.499 -1.646 -0.498", "P -1.261 -2.686 0.340", "O -2.813 -2.373 0.257", "O -0.834 -2.460 1.845", "O -1.037 -4.094 -0.098", "O -3.212 0.057 1.186", "O 1.622 -4.232 -0.718", "O 2.098 -2.724 -2.948", "H -0.117 -0.221 -2.700", "H 1.239 -1.106 -2.429", "H 2.790 -0.829 -0.563", "H 1.895 -2.158 -0.172", "H 1.722 1.872 -0.954", "H 2.295 3.662 0.836", "H 2.694 1.747 2.229", "H 0.436 2.431 3.290", "H -2.308 2.701 2.429", "H -1.181 4.821 2.425", "H -1.148 4.578 -0.166", "H -2.678 2.568 -1.804", "H -0.348 2.873 -2.172", "H -1.859 0.242 -1.123", "H -0.439 -1.507 1.916", "H -0.140 0.634 1.933", "H 1.914 -3.342 -2.199", "H -3.046 -1.463 0.633", "H -2.450 0.465 0.687", "H 2.312 -1.062 0.983", "H -2.960 0.103 2.121", "H 0.658 -4.300 -0.503", "H 1.975 -5.131 -0.654", "H 1.664 -3.124 -3.716", "H 1.322 0.538 -2.553"], "saddle 5": ["N 1.341 0.159 -2.056", "Si 0.786 0.269 -0.139", "N 1.957 -1.251 -0.009", "N 1.730 1.680 0.162", "Si 1.694 2.638 1.597", "N 0.095 2.770 2.254", "Si -1.311 3.508 1.566", "N -1.198 3.513 -0.152", "Si -1.327 2.246 -1.319", "N -0.848 0.731 -0.651", "O 0.363 -0.148 1.490", "O -0.741 -2.040 -0.729", "P -1.199 -3.012 0.332", "O -2.765 -2.807 0.601", "O -0.494 -2.614 1.714", "O -0.956 -4.470 0.078", "O -3.045 -0.173 1.097", "O 1.645 -4.188 -1.020", "O 0.418 -2.499 -3.073", "H 0.961 0.942 -2.595", "H 1.010 -0.708 -2.518", "H 2.894 -1.040 -0.368", "H 1.638 -2.103 -0.498", "H 2.192 2.127 -0.629", "H 2.269 3.951 1.204", "H 2.513 2.075 2.700", "H 0.024 2.533 3.246", "H -2.492 2.748 2.050", "H -1.467 4.928 1.977", "H -1.013 4.433 -0.557", "H -2.716 2.045 -1.809", "H -0.501 2.683 -2.482", "H -1.335 -0.073 -1.056", "H -0.198 -1.653 1.724", "H -0.263 0.483 1.879", "H 1.104 -3.128 -2.788", "H -2.966 -1.846 0.798", "H -2.263 0.215 0.640", "H 2.081 -1.519 0.972", "H -2.901 0.013 2.037", "H 0.770 -4.425 -0.634", "H 2.281 -4.776 -0.588", "H -0.124 -2.403 -2.246", "H 2.357 0.185 -2.198"], "intermediate 5": ["N 1.498 0.444 -0.594", "Si 0.544 -0.719 0.693", "N -0.430 -1.961 1.899", "N 1.733 -0.452 1.926", "Si 3.131 0.560 2.056", "N 2.667 2.216 1.895", "Si 1.330 2.975 2.700", "N -0.197 2.871 1.898", "Si -1.267 1.515 1.802", "N -0.861 0.327 0.606", "O -1.675 -3.047 -1.550", "O -1.220 -1.114 -3.492", "P -1.647 0.293 -3.142", "O -1.887 1.145 -4.486", "O -0.704 1.100 -2.299", "O -3.114 0.275 -2.516", "O 0.635 -2.002 -0.358", "O 1.365 -1.675 -2.930", "O -3.182 -1.115 -0.272", "H 0.871 0.629 -1.398", "H 2.370 0.061 -0.967", "H -1.268 -2.320 1.433", "H -0.747 -1.531 2.774", "H 1.615 -1.020 2.764", "H 4.146 0.310 1.001", "H 3.715 0.230 3.380", "H 3.285 2.822 1.354", "H 1.665 4.408 2.866", "H 1.163 2.285 4.001", "H -0.365 3.597 1.198", "H -1.244 0.837 3.119", "H -2.618 2.028 1.478", "H -2.439 -0.648 0.183", "H 1.600 -2.514 -3.352", "H -1.580 -2.431 -2.315", "H -2.748 -1.922 -0.645", "H -0.958 0.723 -0.341", "H -0.875 -2.840 -1.020", "H 0.131 -2.779 2.157", "H 1.008 -1.874 -1.268", "H 0.438 -1.480 -3.229", "H -2.411 0.681 -5.161", "H -3.188 -0.250 -1.654", "H 1.716 1.363 -0.193"], "saddle 6": ["N -0.376 -2.578 1.388", "Si 0.422 -1.029 0.443", "N 1.190 0.516 -0.520", "N 1.578 -0.856 1.704", "Si 2.937 0.184 2.018", "N 2.434 1.837 2.040", "Si 0.982 2.513 2.705", "N -0.402 2.297 1.689", "Si -1.556 1.039 1.717", "N -1.174 -0.194 0.481", "O -2.813 -2.606 -0.282", "O -1.506 -1.736 -2.460", "P -1.672 -0.319 -3.015", "O -0.456 -0.046 -4.037", "O -1.463 0.704 -1.838", "O -2.938 -0.045 -3.770", "O 0.611 -1.962 -0.914", "O 1.899 -1.119 -3.229", "O -0.858 3.306 -1.158", "H -1.221 -2.906 0.897", "H -0.657 -2.388 2.356", "H 2.094 0.289 -0.945", "H 1.331 1.358 0.046", "H 1.499 -1.553 2.445", "H 3.995 0.086 0.982", "H 3.471 -0.298 3.314", "H 3.110 2.509 1.672", "H 1.234 3.958 2.900", "H 0.661 1.827 3.977", "H -0.455 2.882 0.842", "H -1.534 0.392 3.046", "H -2.913 1.508 1.368", "H -1.930 -0.900 0.485", "H 2.164 -1.857 -3.799", "H -3.778 -2.577 -0.337", "H -1.625 3.879 -1.305", "H -1.359 0.281 -0.694", "H -2.475 -2.305 -1.166", "H 0.570 0.780 -1.295", "H 1.606 -1.534 -2.386", "H -0.195 -1.974 -1.524", "H 0.418 -0.422 -3.741", "H -1.125 2.428 -1.514", "H 0.274 -3.370 1.418"], "intermediate 6": ["N -0.401 -2.389 1.659", "Si 0.775 -1.260 0.558", "N 1.834 -0.076 -0.582", "N 1.916 -1.163 1.839", "Si 3.508 -0.483 2.006", "N 3.404 1.236 1.867", "Si 2.181 2.246 2.555", "N 0.713 2.310 1.623", "Si -0.666 1.319 1.745", "N -0.590 -0.006 0.493", "O -2.087 2.727 -1.723", "O 0.176 -1.649 -3.052", "P -0.825 -0.500 -3.038", "O -0.902 0.128 -4.542", "O -0.329 0.681 -2.197", "O -2.236 -0.950 -2.660", "O 0.685 -2.404 -0.608", "O -4.166 0.853 -2.153", "O -2.698 -1.799 -0.147", "H -1.293 -2.542 1.166", "H -0.631 -2.030 2.592", "H 1.245 0.262 -1.370", "H 2.633 -0.565 -0.998", "H 1.673 -1.709 2.667", "H 4.450 -0.940 0.956", "H 3.973 -0.951 3.333", "H 4.181 1.709 1.401", "H 2.727 3.615 2.656", "H 1.790 1.687 3.869", "H 0.710 2.982 0.850", "H -0.689 0.623 3.042", "H -1.919 2.029 1.439", "H -1.500 -0.522 0.469", "H -3.467 0.184 -2.392", "H -2.916 2.215 -1.842", "H -3.625 -1.602 0.050", "H -0.569 0.425 -0.468", "H -1.396 2.045 -1.905", "H 2.206 0.759 -0.114", "H 0.576 -2.140 -1.576", "H -4.668 0.997 -2.968", "H -1.241 -0.503 -5.197", "H -2.563 -1.533 -1.099", "H 0.019 -3.314 1.798"], "saddle 7": ["N 1.155 1.117 1.647", "Si -0.469 0.413 0.765", "N -0.462 -0.907 1.989", "N -1.384 1.830 1.115", "Si -1.087 3.480 0.702", "N -2.178 3.981 -0.538", "Si -2.967 3.021 -1.736", "N -1.985 1.666 -2.174", "Si -2.283 0.012 -1.865", "N -1.942 -0.493 -0.155", "O 3.138 -1.129 1.159", "O 1.007 -4.697 -0.557", "P 0.430 -3.329 -0.299", "O 1.065 -2.377 -1.452", "O 0.971 -2.742 1.057", "O -1.076 -3.185 -0.341", "O 3.014 0.665 -0.883", "O 3.714 -4.662 -0.138", "O 0.388 0.195 -0.639", "H 1.546 1.933 1.164", "H 1.914 0.418 1.683", "H -0.074 -0.654 2.901", "H -1.378 -1.325 2.173", "H -2.371 1.643 1.310", "H -1.264 4.410 1.846", "H 0.338 3.533 0.284", "H -2.394 4.980 -0.562", "H -3.264 3.916 -2.880", "H -4.237 2.410 -1.265", "H -1.031 1.883 -2.471", "H -1.444 -0.851 -2.711", "H -3.722 -0.269 -2.043", "H -2.802 -0.437 0.404", "H 3.886 -1.543 1.612", "H 2.430 -1.820 1.098", "H 0.972 1.419 2.609", "H 0.807 -1.437 -1.311", "H 0.263 -1.868 1.543", "H 3.302 0.325 -1.743", "H 3.240 -0.042 -0.230", "H -1.709 -1.518 -0.198", "H 2.736 -4.700 -0.293", "H 3.869 -3.752 0.159", "H 1.336 0.484 -0.732"], "intermediate 7": ["N 0.974 1.267 1.916", "Si -0.580 0.484 0.940", "N -0.669 -0.738 2.187", "N -1.492 1.948 1.079", "Si -1.136 3.545 0.543", "N -2.173 3.986 -0.766", "Si -2.909 2.953 -1.933", "N -1.910 1.571 -2.223", "Si -2.234 -0.057 -1.822", "N -1.992 -0.463 -0.070", "O 3.603 -1.774 0.886", "O 1.135 -4.593 -0.365", "P 0.437 -3.291 -0.110", "O 1.008 -2.262 -1.206", "O 0.970 -2.719 1.299", "O -1.066 -3.237 -0.106", "O 3.036 0.605 -0.327", "O 3.844 -4.151 -0.604", "O 0.394 0.236 -0.390", "H 1.414 2.045 1.415", "H 1.720 0.584 2.086", "H -0.324 -0.498 3.117", "H -1.551 -1.238 2.299", "H -2.483 1.796 1.278", "H -1.316 4.578 1.596", "H 0.303 3.524 0.169", "H -2.374 4.984 -0.860", "H -3.144 3.766 -3.152", "H -4.205 2.377 -1.489", "H -0.938 1.768 -2.475", "H -1.345 -0.968 -2.560", "H -3.660 -0.350 -2.069", "H -2.882 -0.370 0.434", "H 3.836 -2.533 0.302", "H 2.696 -2.012 1.174", "H 0.693 1.634 2.830", "H 0.736 -1.325 -1.020", "H 0.368 -1.996 1.683", "H 3.399 0.618 -1.225", "H 3.312 -0.270 0.054", "H -1.770 -1.484 -0.037", "H 2.876 -4.361 -0.561", "H 4.036 -4.056 -1.549", "H 1.361 0.477 -0.366"], "saddle 8": ["N -2.482 0.509 0.335", "Si -0.954 0.473 -0.481", "N -0.375 2.160 0.082", "N -0.881 0.721 -2.173", "Si 0.433 1.231 -3.172", "N 1.906 0.431 -2.717", "Si 2.129 -1.279 -2.471", "N 0.671 -2.150 -2.773", "Si -0.429 -2.913 -1.693", "N -1.718 -1.865 -1.103", "O 0.105 -2.149 2.168", "O -1.326 1.223 5.137", "P -0.888 0.968 3.609", "O -0.710 2.264 2.872", "O 0.311 0.056 3.698", "O -2.143 0.175 3.025", "O 0.260 -0.348 0.222", "O 2.587 0.625 2.277", "O 2.526 1.985 -0.149", "H -3.179 -0.184 0.067", "H -2.937 1.425 0.346", "H -0.515 2.268 1.114", "H -0.846 2.943 -0.382", "H -1.570 0.184 -2.699", "H 0.000 0.949 -4.564", "H 0.711 2.683 -3.042", "H 2.747 0.915 -3.044", "H 3.198 -1.718 -3.405", "H 2.552 -1.591 -1.089", "H 0.406 -2.215 -3.759", "H -1.026 -4.057 -2.428", "H 0.287 -3.378 -0.489", "H -2.132 -2.236 -0.242", "H -0.764 -2.558 2.291", "H 0.147 -1.416 2.837", "H -2.062 1.850 5.235", "H 0.648 2.273 -0.062", "H -2.266 0.274 2.023", "H 2.450 1.341 -0.879", "H 0.125 -1.088 0.870", "H -2.490 -1.748 -1.766", "H 3.187 1.054 2.904", "H 1.755 0.462 2.787", "H 2.552 1.452 0.681"], "the products' complex": ["N 3.198 -1.523 -0.662", "Si 1.730 -0.648 0.356", "N 0.238 0.247 1.211", "N 1.799 -1.884 1.564", "Si 0.544 -2.806 2.318", "N -0.473 -3.649 1.204", "Si -2.065 -3.271 0.669", "N -2.141 -1.698 -0.068", "Si -3.594 -0.828 -0.381", "N -3.377 0.871 -0.032", "O 2.005 3.243 0.773", "O -2.125 2.292 -1.943", "P -0.630 2.694 -1.575", "O 0.298 1.563 -2.238", "O -0.482 2.652 -0.070", "O -0.276 3.971 -2.278", "O 0.706 -0.810 -0.979", "O 2.356 4.583 -1.702", "O 2.722 0.661 0.453", "H 2.992 -2.486 -0.947", "H 4.063 -1.560 -0.112", "H -0.020 1.135 0.728", "H -0.625 -0.308 1.211", "H 2.696 -2.369 1.622", "H 1.234 -3.754 3.222", "H -0.377 -1.924 3.074", "H -0.021 -4.402 0.680", "H -3.041 -3.234 1.785", "H -2.444 -4.367 -0.260", "H -1.327 -1.457 -0.646", "H -4.645 -1.468 0.450", "H -4.024 -0.878 -1.801", "H -4.247 1.412 -0.042", "H 2.324 3.733 -0.018", "H 1.049 3.107 0.553", "H -2.901 1.072 0.851", "H 0.440 0.488 2.185", "H 3.431 -1.001 -1.513", "H 0.336 0.695 -1.762", "H 0.982 -1.377 -1.714", "H 2.443 5.545 -1.627", "H 1.409 4.429 -1.951", "H -2.574 1.720 -1.222", "H 2.415 1.589 0.634"], "saddle 9": ["N 2.004 -1.954 -0.231", "Si 0.403 -0.805 0.035", "N -1.199 0.270 0.223", "N 0.267 -1.412 1.639", "Si -0.764 -1.072 2.998", "N -0.604 0.583 3.460", "Si 0.886 1.447 3.622", "N 1.514 2.139 2.161", "Si 2.423 1.387 0.918", "N 1.398 0.645 -0.339", "O 2.511 0.378 -2.579", "O -0.254 -1.543 -1.293", "P -0.617 -1.123 -2.828", "O 0.734 -1.026 -3.557", "O -1.505 -2.217 -3.356", "O -1.296 0.251 -2.730", "O -3.656 -1.302 0.081", "O -3.901 0.214 -2.182", "O -0.045 2.542 -2.097", "H 2.387 -1.866 -1.177", "H 1.753 -2.943 -0.129", "H -2.042 -0.313 0.379", "H -1.167 0.997 0.945", "H 0.945 -2.133 1.886", "H -0.303 -2.020 4.041", "H -2.200 -1.299 2.719", "H -1.463 1.090 3.679", "H 0.675 2.547 4.588", "H 1.906 0.475 4.079", "H 1.144 3.064 1.927", "H 3.249 2.386 0.210", "H 3.229 0.293 1.494", "H 2.079 0.478 -1.464", "H -2.935 0.230 -2.439", "H 3.341 -0.126 -2.554", "H -0.747 3.132 -1.786", "H 0.801 1.405 -0.719", "H -3.421 -2.207 -0.173", "H -1.381 0.728 -0.679", "H -3.820 -0.831 -0.774", "H -4.358 -0.192 -2.934", "H 1.764 -0.240 -3.060", "H -0.517 1.728 -2.420", "H 2.781 -1.785 0.417"], "intermediate 8": ["N -1.088 0.392 0.290", "Si 0.485 -0.730 0.098", "N 2.096 -1.825 -0.166", "N 0.399 -1.248 1.729", "Si -0.711 -0.982 3.047", "N -0.675 0.678 3.511", "Si 0.724 1.688 3.597", "N 1.247 2.322 2.062", "Si 2.369 1.669 0.961", "N 1.481 0.757 -0.354", "O 2.753 -0.378 -2.616", "O -0.178 -1.462 -1.213", "P -0.777 -1.064 -2.693", "O 0.417 -1.054 -3.632", "O -1.798 -2.144 -2.986", "O -1.400 0.329 -2.516", "O -3.688 -2.412 -1.104", "O -4.024 0.355 -1.676", "O 0.110 2.485 -2.095", "H -1.904 -0.137 0.617", "H -1.352 0.708 -0.660", "H 2.525 -1.654 -1.087", "H 2.837 -1.691 0.531", "H 1.112 -1.924 2.002", "H -0.246 -1.909 4.104", "H -2.113 -1.294 2.680", "H -1.571 1.110 3.742", "H 0.411 2.831 4.479", "H 1.855 0.872 4.092", "H 0.771 3.175 1.755", "H 3.118 2.700 0.222", "H 3.224 0.666 1.618", "H 2.153 0.470 -1.107", "H -3.102 0.407 -2.029", "H 3.301 0.120 -3.239", "H -0.478 3.157 -1.720", "H 0.897 1.464 -0.874", "H -2.990 -2.372 -1.817", "H 1.853 -2.821 -0.141", "H -4.360 -3.022 -1.440", "H -4.088 -0.584 -1.403", "H 1.895 -0.594 -3.093", "H -0.490 1.740 -2.376", "H -1.000 1.210 0.900"], "saddle 10": ["N -0.062 2.740 1.544", "Si -0.035 1.227 0.256", "N 0.593 2.536 -0.944", "N -1.735 1.116 0.238", "Si -2.804 -0.001 -0.555", "N -3.350 -1.286 0.467", "Si -2.443 -2.630 1.049", "N -0.829 -2.148 1.457", "Si -0.279 -0.964 2.541", "N 0.770 0.266 1.662", "O 1.089 -3.452 -0.396", "O 0.379 -0.015 -0.780", "P 1.340 -0.348 -2.040", "O 1.048 0.739 -3.075", "O 2.776 -0.248 -1.508", "O 0.955 -1.752 -2.468", "O 2.787 -1.592 0.835", "O -1.422 1.518 -3.827", "O 3.096 1.813 0.196", "H -0.487 2.492 2.445", "H 0.873 3.107 1.762", "H 1.521 2.882 -0.663", "H -0.032 3.344 -1.036", "H -2.238 1.762 0.848", "H -2.105 -0.564 -1.723", "H -4.015 0.752 -0.958", "H -4.294 -1.186 0.843", "H -3.197 -3.174 2.206", "H -2.260 -3.703 0.041", "H -0.107 -2.683 0.952", "H -1.403 -0.224 3.139", "H 0.656 -1.468 3.568", "H 1.554 -0.319 1.280", "H -1.283 1.969 -4.672", "H 1.037 -2.879 -1.215", "H 3.476 1.468 1.016", "H 1.221 0.851 2.377", "H 2.919 -1.120 -0.030", "H 0.715 2.110 -1.890", "H 2.268 -2.379 0.558", "H -0.519 1.194 -3.563", "H 1.352 -4.333 -0.698", "H 3.080 1.041 -0.434", "H -0.605 3.540 1.196"], "intermediate 9": ["N -0.973 -2.582 0.024", "Si 0.090 -0.925 -0.139", "N 1.436 -2.015 -1.102", "N 0.838 -1.277 1.462", "Si 2.386 -0.857 2.059", "N 2.513 0.879 2.139", "Si 1.411 1.911 2.996", "N -0.116 2.052 2.203", "Si -1.386 0.913 2.195", "N -1.458 0.032 0.625", "O -0.537 3.441 -0.457", "O -0.654 -0.760 -1.736", "P -1.452 0.262 -2.615", "O -0.434 0.731 -3.761", "O -1.860 1.455 -1.770", "O -2.573 -0.462 -3.317", "O 1.001 0.518 -0.390", "O 1.742 1.719 -2.616", "O -3.207 -2.687 -1.905", "H -1.423 -2.678 0.940", "H -0.410 -3.431 -0.087", "H 1.071 -2.417 -1.969", "H 1.827 -2.781 -0.546", "H 0.375 -1.980 2.036", "H 3.528 -1.283 1.205", "H 2.523 -1.508 3.389", "H 3.427 1.278 1.915", "H 2.043 3.244 3.103", "H 1.125 1.339 4.335", "H -0.163 2.711 1.411", "H -1.230 -0.060 3.289", "H -2.711 1.572 2.276", "H -2.284 -0.579 0.650", "H 1.511 1.291 -1.741", "H -1.140 4.196 -0.512", "H -2.998 -1.898 -2.474", "H -1.706 0.722 -0.117", "H -0.983 2.722 -0.972", "H 2.223 -1.419 -1.371", "H 1.479 0.862 0.387", "H 1.651 2.671 -2.463", "H 0.396 1.162 -3.395", "H -3.166 -3.448 -2.502", "H -1.729 -2.636 -0.685"], "saddle 11": ["N -0.086 -2.577 0.815", "Si 0.713 -0.951 0.123", "N 1.464 -2.044 -1.229", "N 1.866 -0.813 1.395", "Si 3.382 0.028 1.353", "N 3.164 1.742 1.331", "Si 1.926 2.628 2.142", "N 0.331 2.378 1.499", "Si -0.805 1.195 1.950", "N -0.885 -0.087 0.655", "O -2.515 -3.156 -0.652", "O -1.044 -1.404 -1.918", "P -1.462 -0.137 -2.683", "O -0.083 0.483 -3.291", "O -1.985 0.904 -1.667", "O -2.372 -0.367 -3.858", "O 1.175 0.364 -0.851", "O -0.789 3.258 -1.116", "O -4.274 0.402 -0.309", "H -0.928 -2.905 0.296", "H -0.394 -2.445 1.787", "H 0.718 -2.168 -1.934", "H 1.799 -2.967 -0.935", "H 1.771 -1.439 2.194", "H 4.200 -0.308 0.162", "H 4.089 -0.431 2.575", "H 3.705 2.253 0.632", "H 2.254 4.066 2.041", "H 1.865 2.165 3.548", "H 0.040 2.951 0.691", "H -0.411 0.521 3.197", "H -2.189 1.706 1.999", "H -1.620 -0.751 0.927", "H -1.462 3.946 -1.215", "H -2.542 -3.981 -1.158", "H -4.969 0.215 -0.957", "H -1.298 0.365 -0.211", "H -2.073 -2.489 -1.252", "H 2.248 -1.569 -1.688", "H 1.044 1.241 -0.458", "H -1.245 2.412 -1.369", "H 0.568 0.555 -2.555", "H -3.463 0.578 -0.853", "H 0.569 -3.366 0.846"]}, "notes_on_the_results": {"doubts": ["Another path's highest level is nearly as low, and its barrier differs by over 10 kJ/mol. Which of the two is taken is uncertain."]}, "run_times": ["search by a learned potential (OrbMol-v2) plus a model of solvation (44 atoms): 1,619 s on 32 vCPUs (AMD EPYC).", "convergence of saddles, with the descents to their ends, by B3LYP-D4 in C-PCM water, in PySCF, 14 runs (44 atoms): 969 to 3,051 s each on 32 vCPUs (AMD EPYC, Intel Xeon).", "relaxation of the lowest candidates by B3LYP-D4 in C-PCM water, in PySCF, 11 runs (44 atoms): 711 to 1,880 s each on 32 vCPUs (AMD EPYC, Intel Xeon).", "vibrations by B3LYP-D4 in C-PCM water, in PySCF, 70 runs (27 to 44 atoms): 599 to 2,169 s each on 32 vCPUs (AMD EPYC, Intel Xeon).", "def2-TZVPD single points in PySCF, in four functionals in SMD water, and in ωB97M-V also in C-PCM and a vacuum, 24 runs (44 atoms): 1,000 to 1,738 s each on 16 vCPUs (AMD EPYC, Intel Xeon).", "search by a learned potential (OrbMol-v2) plus a model of solvation, 3 runs (20 to 27 atoms): 130 to 636 s each on 16 vCPUs (AMD EPYC, Intel Xeon).", "relaxation of the lowest candidates by B3LYP-D4 in C-PCM water, in PySCF, 3 runs (20 to 27 atoms): 182 to 488 s each on 8 vCPUs (AMD EPYC, Intel Xeon).", "vibrations by B3LYP-D4 in C-PCM water, in PySCF, 2 runs (20 to 24 atoms): 343 to 806 s each on 16 vCPUs (AMD EPYC).", "search by a learned potential (OrbMol-v2) plus a model of solvation (3 atoms): 10 s on 4 vCPUs (AMD EPYC).", "relaxation of the lowest candidates by B3LYP-D4 in C-PCM water, in PySCF (3 atoms): 17 s on 4 vCPUs (AMD EPYC).", "vibrations by B3LYP-D4 in C-PCM water, in PySCF (3 atoms): 7 s on 4 vCPUs (AMD EPYC).", "def2-TZVPD single points in PySCF, in four functionals in SMD water, and in ωB97M-V also in C-PCM and a vacuum, 4 runs (3 to 27 atoms): 18 to 1,074 s each on 4 vCPUs (AMD EPYC, Intel Xeon)."]}